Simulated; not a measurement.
{"molecule": "AuMe2(PMe3)", "what": "How dimethyl(trimethylphosphine)gold ionises, takes up an electron and breaks into ions, in the gas", "formula": "C5H15AuP", "ligands": {"Me": "methyl", "PMe3": "trimethylphosphine"}, "about": "Each species is calculated as one molecule in vacuum, in its lowest form found. Molecules are chosen to fill series, and some have never been made.", "series": ["The ions of MMe2(PMe3), in the gas", "The ions of AuMeₙ(PMe3), in the gas", "Ions by the loss of Me from MMe2(PMe3), in the gas", "Ions by the loss of Me from AuMeₙ(PMe3), in the gas", "Ions by the loss of PMe3 from MMe2(PMe3), in the gas", "Ions by the loss of PMe3 from AuMeₙ(PMe3), in the gas"], "method": {"program": "PySCF 2.15.1, with density fitting. Our own code converges most of its orbitals, by direct minimisation, moves the atoms, and does some of its sums in a faster order.", "structures": "Relaxed in ωB97X-D3(BJ) and def2-TZVP (def2-SVP on C and H past 12 atoms), with core potentials beyond Kr, and with diffuse s and p functions for an anion. Differences of its forces gave the harmonic vibrations. Hirshfeld's charges and spins rest on spherical, spin-restricted Hartree–Fock atoms in their ground configurations, with fractional fillings.", "search": "A neutral's shapes, conformers and spins were searched with the learned potential OrbMol-v2, and then with DFT. Each ion was relaxed in its likely spins, first in def2-SVP, from the neutral's structure, from forms that the potential proposed and, with up to 8 atoms, from stretched and bent ones. It's the lowest form that any start reached, even if its bonds changed. Other isomers weren't searched for, and may lie lower.", "energies": "Differences of single points on those structures, with all electrons and scalar relativity (X2C), in x2c-TZVPPall with diffuse s, p and d functions (on H, x2c-TZVPall with a diffuse s). Each electronic state is the lowest found in ωB97X-D3(BJ), and the other methods start from it. Open shells are unrestricted, and so is a singlet where that was found to lower it. The main method is ωB97M-V, whose VV10 term is added after convergence, and B2GP-PLYP is a double hybrid. Each species has the spin that is lowest in ωB97M-V, unless all three other functionals put another lower. PBE0, and r²SCAN more so, tend to spread a hole or an extra electron too widely, which makes such ions too stable. An anion counts only if it holds its electron, in ωB97M-V and at its own structure, since the energy of one that doesn't depends on the basis.", "shared_terms": "Every method's value includes the same spin–orbit shift, from two-component X2C with Boettger's screening, in a split-valence basis, with 30% exact and 70% non-collinear Slater exchange, whose spin part is scaled where a transition metal's spin would otherwise change. In tests that scaling itself lowered a state by up to 0.14 eV (2% of an ionisation energy), and which states had it isn't recorded. The shift can also miss much of a degenerate level's lowering, which matters most in small radicals of heavy metals. Adiabatic values and thresholds are for 0 K, with the same unscaled zero-point energies. Vertical ones have none. An affinity is positive where the anion lies below the neutral.", "neutrals_whose_search_was_refined_in_PBE0-D3(BJ)_in_dft": ["AuMe2(PMe3)", "AuMe(PMe3)", "CH3", "PMe3"]}, "checks_against_measurements": ["On 24 measured vertical ionisation energies of transition metals' compounds (d⁰ and d¹⁰ halides and oxides, metallocenes and two carbonyls), ωB97M-V is off by a mean of 0.22 eV (2.3%), which passes the limit of 5% that was set beforehand, as do its trends. It had no case like this one, so this counts as unchecked.", "On 23 measured adiabatic ionisation energies of transition metals' compounds (small oxides, carbonyls, Cp compounds and three monofluorides), ωB97M-V is off by a mean of 0.22 eV (2.9%), which passes the limit of 5% that was set beforehand, as do its trends. It had no case like this one, so this counts as unchecked.", "On 36 measured adiabatic electron affinities of transition metals' compounds (mostly oxides and carbonyls, with only two halides), ωB97M-V is off by a mean of 0.20 eV (9.8%), which passes the limit of 12% that was set beforehand, as do its trends. It had no case like this one, so this counts as unchecked.", "On 14 measured vertical detachment energies (two thirds of them of metal halides' closed-shell anions), ωB97M-V is off by a mean of 0.13 eV (2.7%), but that is too few to judge. It gave no value for 1 more. Its mean signed error is -2.0%, and its largest is 0.22 eV. Its differences between related molecules are 17% off, and 5 of the 5 that are clearly not zero have the right sign. The other methods' mean errors are PBE0-D3(BJ) 11.1% on 14, r²SCAN-D4 15.0% on 14, B2GP-PLYP-D3(BJ) 5.4% on 14, CCSD(T) 1.2% on 14.", "On 16 measured thresholds of dissociative ionisation (of halomethanes, three hydrides and three carbonyls), ωB97M-V is off by a mean of 0.25 eV (2.1%), which passes the limit of 3% that was set beforehand, as do its trends. It had no case like this one, so this counts as unchecked.", "Vertical affinities and the other thresholds have no check of their own."], "check_of_the_search": "120 of these molecules, of up to 25 atoms, were drawn at random and calculated again from other starts, with twice the search. Of 63 main-group ones, 59 kept their ionisation energies and adiabatic affinity within 0.05 eV (about 0.5% of an ionisation energy), and in 1 a value changed by over 0.2 eV or only one search found the ion. Of 57 with a transition metal, 54 kept their ionisation energies and adiabatic affinity within 0.05 eV (about 0.5% of an ionisation energy), and in none a value changed by over 0.2 eV or only one search found the ion.", "check_in_a_second_code": "Psi4 1.11 repeated ωB97M-V's single points for 56 small molecules drawn at random, from its own first guess and with no search for the electronic state. Of 99 adiabatic ionisation energies and affinities, 88 agree within 0.02 eV (about 0.2% of an ionisation energy, or 1% of an affinity), and 9 differ by over 0.1 eV. In 8 of those Psi4's total energies are the higher, as they would be if it stopped in a higher state. The median difference is 0.3 meV. ", "doubts": ["Some of these results are doubtful; see the notes after them."], "ionisation": {"vertical_ionisation_energy": {"eV": {"ωB97M-V": 6.27, "PBE0-D3(BJ)": 6.19, "r²SCAN-D4": 6.2, "B2GP-PLYP-D3(BJ)": 6.15}, "agreement": "They agree on its sign, and span 0.12 eV (2% of ωB97M-V's).", "of_which_eV": {"spin–orbit": -0.01}}, "adiabatic_ionisation_energy": {"eV": {"ωB97M-V": 5.83, "PBE0-D3(BJ)": 5.77, "r²SCAN-D4": 5.82, "B2GP-PLYP-D3(BJ)": 5.75}, "agreement": "They agree on its sign, and span 0.08 eV (1% of ωB97M-V's).", "of_which_eV": {"zero-point": 0.08, "spin–orbit": 0.0}}, "the_ion's_relaxation_from_the_neutral's_structure_in_ωB97M-V_eV": -0.53, "the_orbital_that_is_emptied_in_ωB97M-V": {"percent_on": {"C 2p": 53, "Au 5d": 17, "Au 6s": 12, "C 2s": 6, "beyond the free atoms' filled and partly filled shells": 8}, "rms_radius_Å": 2.1, "without_that_electron_it_is_a": "singlet"}}, "attachment": {"vertical_electron_affinity": {"eV": {"ωB97M-V": 0.46, "PBE0-D3(BJ)": 0.38, "r²SCAN-D4": 0.35, "B2GP-PLYP-D3(BJ)": 0.49}, "agreement": "They agree on its sign, and span 0.14 eV (30% of ωB97M-V's).", "of_which_eV": {"spin–orbit": 0.01}}, "adiabatic_electron_affinity": {"the_ion_is": "loosely held pieces", "eV": {"ωB97M-V": 2.03, "PBE0-D3(BJ)": 1.83, "r²SCAN-D4": 1.73, "B2GP-PLYP-D3(BJ)": 1.88}, "agreement": "They agree on its sign, and span 0.30 eV (15% of ωB97M-V's).", "of_which_eV": {"zero-point": 0.06, "spin–orbit": 0.0}}, "anion's_vertical_detachment_energy": {"the_ion_is": "loosely held pieces", "eV": {"ωB97M-V": 3.7, "PBE0-D3(BJ)": 3.5, "r²SCAN-D4": 3.34, "B2GP-PLYP-D3(BJ)": 3.56}, "agreement": "They agree on its sign, and span 0.36 eV (10% of ωB97M-V's).", "of_which_eV": {"spin–orbit": 0.02}}, "the_ion's_relaxation_from_the_neutral's_structure_in_ωB97M-V_eV": -1.51, "the_extra_electron's_orbital_in_the_relaxed_anion_in_ωB97M-V": {"percent_on": {"C 2p": 56, "Au 6s": 19, "Au 5d": 16, "C 2s": 5}, "rms_radius_Å": 1.9, "without_that_electron_it_is_a": "doublet"}, "notes": ["AuMe2(PMe3)⁻ has 1 stretched or broken Au–P bond (4.44 Å). Without the long bond, its pieces are C2H6Au (Hirshfeld charge -0.87) and C3H9P (Hirshfeld charge -0.13).", "A spectrum is unlikely to show the adiabatic value, since that form is so unlike the neutral, and a barrier may lie between them.", "In the search's def2-SVP, the lowest form with the neutral's bonds is a triplet 3.4 eV higher, which may not be a minimum."]}, "breaking": {"a_threshold_is": "The least energy that an electron has to bring, for two parts at rest in their lowest forms. An ion can appear later than that, since no barrier or rate of breaking is calculated, and attachment happens only at the molecule's resonances, which aren't calculated either. A negative threshold means that the step gives out energy. To break a bond into neutrals or an ion pair, an electron usually has to excite the molecule first, which can take several eV more than the energy given. Only the breaks that are listed were calculated, and another, such as one within a ligand or the loss of H2 or HX, may need less.", "breaks": [{"parts": [{"species": "AuMe(PMe3)", "name": "methyl(trimethylphosphine)gold", "spins": {"AuMe(PMe3)": "singlet", "AuMe(PMe3)⁺": "doublet"}, "in_ωB97M-V_eV": {"adiabatic ionisation energy": 7.72}, "notes": ["No form of AuMe(PMe3)⁻ was found that holds its electron and lies less than 1 eV above AuMe(PMe3), in ωB97X-D3(BJ) and without zero-point energy."]}, {"species": "CH3", "name": "methyl radical", "spins": {"CH3": "doublet", "CH3⁺": "singlet", "CH3⁻": "singlet"}, "in_ωB97M-V_eV": {"adiabatic ionisation energy": 9.74, "adiabatic electron affinity": 0.05}}], "thresholds": [{"bond dissociation energy at 0 K": "AuMe2(PMe3) → AuMe(PMe3) + CH3", "eV": {"ωB97M-V": 0.21, "PBE0-D3(BJ)": 0.24, "r²SCAN-D4": 0.24, "B2GP-PLYP-D3(BJ)": 0.16}, "agreement": "They agree on its sign, and span 0.08 eV (38% of ωB97M-V's).", "of_which_eV": {"zero-point": -0.14, "spin–orbit": 0.05}}, {"dissociative ionisation": "e⁻ + AuMe2(PMe3) → AuMe(PMe3)⁺ + CH3 + 2 e⁻", "eV": {"ωB97M-V": 7.93, "PBE0-D3(BJ)": 7.87, "r²SCAN-D4": 7.82, "B2GP-PLYP-D3(BJ)": 7.89}, "agreement": "They agree on its sign, and span 0.11 eV (1% of ωB97M-V's).", "of_which_eV": {"zero-point": -0.22, "spin–orbit": 0.08}, "dissociation_energy_of_AuMe2(PMe3)⁺_into_these_in_ωB97M-V_eV": 2.1}, {"dissociative ionisation": "e⁻ + AuMe2(PMe3) → AuMe(PMe3) + CH3⁺ + 2 e⁻", "eV": {"ωB97M-V": 9.94, "PBE0-D3(BJ)": 10.23, "r²SCAN-D4": 10.39, "B2GP-PLYP-D3(BJ)": 9.93}, "agreement": "They agree on its sign, and span 0.46 eV (5% of ωB97M-V's).", "of_which_eV": {"zero-point": -0.1, "spin–orbit": 0.05}, "dissociation_energy_of_AuMe2(PMe3)⁺_into_these_in_ωB97M-V_eV": 4.12}, {"dissociative attachment": "e⁻ + AuMe2(PMe3) → AuMe(PMe3) + CH3⁻", "eV": {"ωB97M-V": 0.16, "PBE0-D3(BJ)": 0.31, "r²SCAN-D4": 0.37, "B2GP-PLYP-D3(BJ)": 0.2}, "agreement": "They agree on its sign, and span 0.21 eV (131% of ωB97M-V's).", "of_which_eV": {"zero-point": -0.17, "spin–orbit": 0.05}, "dissociation_energy_of_AuMe2(PMe3)⁻_into_these_in_ωB97M-V_eV": 2.18}, {"ion pair": "e⁻ + AuMe2(PMe3) → AuMe(PMe3)⁺ + CH3⁻ + e⁻", "eV": {"ωB97M-V": 7.88, "PBE0-D3(BJ)": 7.95, "r²SCAN-D4": 7.95, "B2GP-PLYP-D3(BJ)": 7.94}, "agreement": "They agree on its sign, and span 0.07 eV (1% of ωB97M-V's).", "of_which_eV": {"zero-point": -0.25, "spin–orbit": 0.08}}]}, {"parts": [{"species": "AuMe2", "name": "dimethylgold", "spins": {"AuMe2": "doublet", "AuMe2⁺": "singlet", "AuMe2⁻": "singlet"}, "in_ωB97M-V_eV": {"adiabatic ionisation energy": 7.4, "adiabatic electron affinity": 2.72}}, {"species": "PMe3", "name": "trimethylphosphine", "spins": {"PMe3": "singlet", "PMe3⁺": "doublet"}, "in_ωB97M-V_eV": {"adiabatic ionisation energy": 7.79}, "notes": ["No form of PMe3⁻ was found that holds its electron and lies less than 1 eV above PMe3, in ωB97X-D3(BJ) and without zero-point energy."]}], "thresholds": [{"bond dissociation energy at 0 K": "AuMe2(PMe3) → AuMe2 + PMe3", "eV": {"ωB97M-V": 1.12, "PBE0-D3(BJ)": 1.18, "r²SCAN-D4": 1.18, "B2GP-PLYP-D3(BJ)": 1.22}, "agreement": "They agree on its sign, and span 0.10 eV (9% of ωB97M-V's).", "of_which_eV": {"zero-point": -0.06, "spin–orbit": 0.04}}, {"dissociative ionisation": "e⁻ + AuMe2(PMe3) → AuMe2⁺ + PMe3 + 2 e⁻", "eV": {"ωB97M-V": 8.52, "PBE0-D3(BJ)": 8.59, "r²SCAN-D4": 8.62, "B2GP-PLYP-D3(BJ)": 8.54}, "agreement": "They agree on its sign, and span 0.10 eV (1% of ωB97M-V's).", "of_which_eV": {"zero-point": 0.02, "spin–orbit": 0.03}, "dissociation_energy_of_AuMe2(PMe3)⁺_into_these_in_ωB97M-V_eV": 2.69}, {"dissociative ionisation": "e⁻ + AuMe2(PMe3) → AuMe2 + PMe3⁺ + 2 e⁻", "eV": {"ωB97M-V": 8.91, "PBE0-D3(BJ)": 8.76, "r²SCAN-D4": 8.69, "B2GP-PLYP-D3(BJ)": 8.9}, "agreement": "They agree on its sign, and span 0.22 eV (2% of ωB97M-V's).", "of_which_eV": {"zero-point": -0.07, "spin–orbit": 0.04}, "dissociation_energy_of_AuMe2(PMe3)⁺_into_these_in_ωB97M-V_eV": 3.09}, {"dissociative attachment": "e⁻ + AuMe2(PMe3) → AuMe2⁻ + PMe3", "eV": {"ωB97M-V": -1.6, "PBE0-D3(BJ)": -1.37, "r²SCAN-D4": -1.26, "B2GP-PLYP-D3(BJ)": -1.43}, "agreement": "They agree on its sign, and span 0.34 eV (21% of ωB97M-V's).", "of_which_eV": {"zero-point": -0.1, "spin–orbit": 0.06}, "dissociation_energy_of_AuMe2(PMe3)⁻_into_these_in_ωB97M-V_eV": 0.43}, {"ion pair": "e⁻ + AuMe2(PMe3) → AuMe2⁻ + PMe3⁺ + e⁻", "eV": {"ωB97M-V": 6.19, "PBE0-D3(BJ)": 6.2, "r²SCAN-D4": 6.25, "B2GP-PLYP-D3(BJ)": 6.25}, "agreement": "They agree on its sign, and span 0.06 eV (1% of ωB97M-V's).", "of_which_eV": {"zero-point": -0.11, "spin–orbit": 0.06}}]}], "notes": ["In ωB97M-V the lowest dissociative ionisation here is e⁻ + AuMe2(PMe3) → AuMe(PMe3)⁺ + CH3 + 2 e⁻, at 7.93 eV. It's the lowest in the other methods too.", "In ωB97M-V the lowest dissociative attachment here is e⁻ + AuMe2(PMe3) → AuMe2⁻ + PMe3, at -1.60 eV. It's the lowest in the other methods too."]}, "structures": [{"species": "AuMe2(PMe3)", "spin": "doublet", "⟨S²⟩_in_ωB97M-V": 0.76, "in_ωB97X-D3(BJ)": {"parts": [{"part": "Au", "count": 1, "Hirshfeld_charge_e": 0.18, "Hirshfeld_spin": 0.41}, {"part": "Me", "count": 1, "distances_Å": {"Au–C": 2.243}, "Hirshfeld_charge_e": -0.16, "Hirshfeld_spin": 0.44}, {"part": "Me", "count": 1, "distances_Å": {"Au–C": 2.079}, "Hirshfeld_charge_e": -0.26, "Hirshfeld_spin": 0.08}, {"part": "PMe3", "count": 1, "distances_Å": {"Au–P": 2.312}, "Hirshfeld_charge_e": 0.24, "Hirshfeld_spin": 0.07}], "angles_degrees": {"C–Au–C": [93], "C–Au–P": [94, 173]}, "zero_point_energy_eV": 5.068, "atoms_Å": "Au 0.000 0.000 0.000; C -1.071 -0.202 1.961; H -1.881 -0.925 1.787; H -0.374 -0.561 2.733; H -1.470 0.789 2.211; C -0.993 1.757 -0.499; H -0.726 2.560 0.209; H -2.085 1.614 -0.442; H -0.745 2.104 -1.516; C 2.506 -1.751 1.618; P 1.250 -1.919 0.316; C 0.268 -3.346 0.865; C 2.195 -2.582 -1.091; H 3.225 -0.970 1.331; H 2.016 -1.438 2.551; H 3.043 -2.698 1.786; H -0.474 -3.594 0.092; H 0.903 -4.224 1.059; H -0.274 -3.073 1.783; H 2.746 -3.494 -0.814; H 1.503 -2.807 -1.915; H 2.903 -1.817 -1.441"}}, {"species": "AuMe2(PMe3)⁺", "spin": "singlet", "spins_relaxed": ["singlet", "triplet"], "starts_relaxed": {"by the learned potential": 25, "by DFT": 4}, "in_ωB97X-D3(BJ)": {"parts": [{"part": "Au", "count": 1, "Hirshfeld_charge_e": 0.47}, {"part": "Me", "count": 1, "distances_Å": {"Au–C": 2.059}, "Hirshfeld_charge_e": 0.11}, {"part": "Me", "count": 1, "distances_Å": {"Au–C": 2.047}, "Hirshfeld_charge_e": -0.03}, {"part": "PMe3", "count": 1, "distances_Å": {"Au–P": 2.397}, "Hirshfeld_charge_e": 0.46}], "angles_degrees": {"C–Au–C": [82], "C–Au–P": [104, 174]}, "zero_point_energy_eV": 5.151, "atoms_Å": "Au 0.000 0.000 0.000; C -0.780 -0.682 -1.779; H -0.185 -0.187 -2.557; H -0.589 -1.761 -1.723; H -1.846 -0.459 -1.877; C -1.389 1.474 -0.297; H -2.412 1.115 -0.114; H -1.325 1.966 -1.275; H -1.092 2.186 0.498; C 2.730 -1.137 1.966; P 1.699 -1.598 0.552; C 1.016 -3.224 0.950; C 2.841 -1.865 -0.824; H 3.238 -0.182 1.764; H 2.107 -1.025 2.865; H 3.488 -1.914 2.150; H 0.423 -3.600 0.104; H 1.827 -3.937 1.163; H 0.362 -3.148 1.830; H 3.591 -2.625 -0.557; H 2.286 -2.206 -1.710; H 3.353 -0.924 -1.070"}}, {"species": "AuMe2(PMe3)⁻", "spin": "singlet", "spins_relaxed": ["singlet", "triplet"], "starts_relaxed": {"by the learned potential": 25, "by DFT": 4}, "in_ωB97X-D3(BJ)": {"parts": [{"part": "Au", "count": 1, "Hirshfeld_charge_e": 0.01}, {"part": "Me", "count": 2, "distances_Å": {"Au–C": 2.106}, "Hirshfeld_charge_e": -0.43}, {"part": "PMe3", "count": 1, "distances_Å": {"Au–P": 4.438}, "Hirshfeld_charge_e": -0.13}], "angles_degrees": {"C–Au–C": [179], "C–Au–P": [86, 94]}, "zero_point_energy_eV": 5.007, "atoms_Å": "Au 0.000 0.000 0.000; C 1.308 -0.929 1.365; H 2.241 -0.346 1.508; H 0.861 -1.056 2.372; H 1.622 -1.940 1.032; C -1.292 0.945 -1.366; H -0.791 1.781 -1.897; H -2.189 1.379 -0.877; H -1.664 0.256 -2.152; C -3.591 -1.705 0.178; P -3.199 -2.504 1.787; C -1.613 -3.320 1.343; C -2.550 -1.046 2.701; H -2.737 -1.119 -0.199; H -4.458 -1.037 0.300; H -3.859 -2.477 -0.560; H -1.144 -3.732 2.250; H -0.915 -2.608 0.873; H -1.811 -4.155 0.652; H -1.779 -0.520 2.114; H -3.379 -0.355 2.924; H -2.113 -1.376 3.656"}}], "notes_on_the_results": {"doubts": ["In B2GP-PLYP-D3(BJ), AuMe2(PMe3) at the anion's structure slid away from the electronic state that it started in."]}, "run_times": ["ωB97X-D3(BJ) relaxations of a neutral species, with its vibrations, and its single points in four functionals and with spin–orbit coupling, and its ions at that structure, its Hartree–Fock orbitals and its dipole in small fields, in PySCF, 2 runs (18 to 22 atoms): 534 to 1,543 s each on 8 vCPUs (AMD EPYC, Intel Xeon).", "search over the ions' shapes, conformers and spins, with the learned potential OrbMol-v2, 5 runs (4 to 22 atoms): 20 to 183 s each on 4 vCPUs (AMD EPYC, Intel Xeon).", "ωB97X-D3(BJ) relaxations of a cation, with its vibrations, and its single points in four functionals and with spin–orbit coupling, in PySCF, 2 runs (18 to 22 atoms): 676 to 1,167 s each on 8 vCPUs (AMD EPYC, Intel Xeon).", "ωB97X-D3(BJ) relaxations of an anion, with its vibrations, and its single points in four functionals and with spin–orbit coupling, in PySCF (22 atoms): 1,600 s on 8 vCPUs (AMD EPYC).", "ωB97X-D3(BJ) relaxations of an anion, in PySCF (18 atoms): 255 s on 8 vCPUs (Intel Xeon).", "ωB97X-D3(BJ) relaxations of a neutral species, with its vibrations, and its single points in four functionals and with spin–orbit coupling, and its ions at that structure, its Hartree–Fock orbitals and its dipole in small fields, in PySCF, 3 runs (4 to 13 atoms): 35 to 648 s each on 4 vCPUs (AMD EPYC).", "ωB97X-D3(BJ) relaxations of a cation, with its vibrations, and its single points in four functionals and with spin–orbit coupling, in PySCF, 3 runs (4 to 13 atoms): 17 to 298 s each on 4 vCPUs (AMD EPYC, Intel Xeon).", "ωB97X-D3(BJ) relaxations of an anion, with its vibrations, and its single points in four functionals and with spin–orbit coupling, in PySCF, 2 runs (4 to 9 atoms): 29 to 392 s each on 4 vCPUs (AMD EPYC, Intel Xeon).", "search over shapes, conformers and spins, with the learned potential OrbMol-v2 (9 atoms): 13 s on 4 vCPUs (AMD EPYC).", "ωB97X-D3(BJ) relaxations of an anion, in PySCF (13 atoms): 48 s on 4 vCPUs (AMD EPYC)."]}